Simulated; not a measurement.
{"formula": "Cs2Hg3I8", "space_group": "Cm", "property": "the gap and the moments in a hybrid functional", "method": {"name": "a hybrid functional, starting from the crystal as relaxed in r²SCAN+rVV10", "program": "dft", "settings": {"hybrid": "PBE0"}, "run_in": "PBE0", "as_run": ["The DFT code calculated the crystal as relaxed in r²SCAN+rVV10, with no atom moved, in PBE0, which has 25% exact exchange at every range, with the rest of exchange and correlation from PBE."], "in_general": "Bands and any moments are made self-consistent in the hybrid from the ground state's magnetic order, with atoms held and without spin–orbit coupling. The less a crystal screens, the more exact exchange it needs. In our tests against 125 nonmagnetic solids' measured gaps, HSE06 was mostly nearer where PBE0 gave under 5 eV, which averaged 0.5 too wide. PBE0 was nearer above. Beyond 6.5 eV both fell short. The DFT code gives the levels and the moments, and our own scripts find the band edges among them.", "caveats": ["Spin–orbit coupling, which is left out, may narrow this gap. In our tests on 207 iodides, pooled over methods from PBE and r²SCAN to hybrids and G₀W₀, it took 0.2 eV off the gap in the median, and up to 0.5."]}, "notes": ["The DFT code calculated the crystal as relaxed in r²SCAN+rVV10, with no atom moved, in PBE0, which has 25% exact exchange at every range, with the rest of exchange and correlation from PBE."], "structure": {"cell": {"a": 7.37, "b": 21.858, "c": 7.665, "beta": 110.16}, "sites": [["Cs", "4b", 0, 0.1309, 0], ["Hg", "2a", 0.2257, 0, 0.5516], ["Hg", "4b", 0.3784, 0.1942, 0.6405], ["I", "2a", 0.3204, 0, 0.9272], ["I", "2a", 0.8759, 0, 0.2753], ["I", "4b", 0.0101, 0.3067, 1.0202], ["I", "4b", 0.4606, 0.3086, 0.4961], ["I", "4b", 0.4777, 0.0943, 0.4646]], "relaxed_in": "r²SCAN+rVV10", "starting_structure": "a calculated one from the Materials Project"}, "values": {"band_gap_by_PBE0_in_eV": 3.28}, "notes_on_the_results": {"notes": ["Band gap (PBE0): 3.28 eV, direct, at Γ. Spin–orbit coupling, which is left out, may narrow this gap. In our tests on 207 iodides, pooled over methods from PBE and r²SCAN to hybrids and G₀W₀, it took 0.2 eV off the gap in the median, and up to 0.5. r²SCAN+rVV10's own gap is 2.03 eV, and direct."]}, "run_times": {"this_calculation": ["PBE0 single point with band energies (13 atoms, 20 k-points, bands at 4 k-points): 93 s on 32 vCPUs (Intel Xeon)."]}}